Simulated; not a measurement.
{"formula": "TiNbMoAl", "space_group": "F-43m", "property": "Bader charges", "method": {"name": "r²SCAN, with Bader's analysis of the density", "program": "our DFT code", "known_error": "In our tests on over 100 crystals, our DFT code's and VASP's mean charges of an element differed by 0.01 e in the median, and by about 0.3 e at most, in perchlorates, where our DFT code's match a calculation with all the electrons."}, "notes": ["A Bader charge is not an oxidation state: in a salt it's usually smaller, and in an alloy it also counts how the atoms share the space.", "Our own script averages the atoms' charges, and gives any maximum of the density on a bond between two like atoms of a non-metal or metalloid to those atoms.", "Electrons between the atoms, as in an electride, count as an atom's unless the density has a maximum there."], "structure": {"cell": {"a": 6.395}, "sites": [["Ti", "4a", 0, 0, 0], ["Nb", "4b", 0.5, 0.5, 0.5], ["Mo", "4c", 0.25, 0.25, 0.25], ["Al", "4d", 0.75, 0.75, 0.75]], "relaxed_in": "r²SCAN", "starting_structure": "a calculated one from the Alexandria database"}, "values": {"mean_charges_e": {"Ti": 1.18, "Nb": 0.18, "Mo": -1.12, "Al": -0.23}, "mean_basin_volumes_Å3": {"Ti": 10.9, "Nb": 17.6, "Mo": 21.5, "Al": 15.5}}, "ground_state": {"method": "r²SCAN", "program": "our DFT code", "energy_above_hull_meV_per_atom": 47, "magnetic_order": "none"}, "repeats": [{"of": "Bader's analysis", "report": ["The program critic2 divided VASP's r²SCAN density of our DFT code's structure among the atoms by Bader's method.", "Bader charges, in e, as each element's mean: Ti +1.13, Nb +0.17, Mo −1.08 and Al −0.22."]}], "run_times": {"this_property": ["Our DFT code, r²SCAN single point with Bader charges (4 atoms, 15×15×15 k-mesh): 17 s on 4 vCPUs (Intel Xeon)."]}}